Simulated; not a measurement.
{"formula": "Y8Si5As", "space_group": "I-4", "property": "electric field gradients and quadrupole couplings", "method": {"name": "r²SCAN", "program": "dft", "known_error": "In our tests on 74 crystals, 83 quadrupole couplings of various elements lay typically 10% from the measured ones, and within 25% four times in five, though small ones can be far off."}, "notes": ["The gradients are for atoms at rest. Vzz is the tensor's principal value of largest size. A coupling is the size of eQVzz/h, for the isotope's tabulated quadrupole moment Q (Stone, IAEA, INDC(NDS)-0833, 2021). A site's number counts its element's sites in the structure's order."], "caution": "Some of these results are doubtful; see the notes after them.", "values": {"sites": {"Y1": {"Vzz_1e21_V_per_m2": -2.27, "asymmetry": 0.93}, "Y2": {"Vzz_1e21_V_per_m2": 2.37, "asymmetry": 0.56}, "Si1": {"Vzz_1e21_V_per_m2": 2.43, "asymmetry": 0.0}, "Si2": {"Vzz_1e21_V_per_m2": 2.31, "asymmetry": 0.05}, "As": {"Vzz_1e21_V_per_m2": 7.96, "asymmetry": 0.0, "Vzz_axis": "along c", "isotope": "75As", "quadrupole_coupling_size_MHz": 59.8, "highest_NQR_line_MHz": 29.9}}}, "structure": {"cell": {"a": 8.775, "c": 8.782}, "sites": [["Y", "8g", 0.0664, 0.1828, 0.3089], ["Y", "8g", 0.0669, 0.3151, 0.9387], ["Si", "2a", 0, 0, 0], ["Si", "8g", 0.1256, 0.2497, 0.624], ["As", "2c", 0, 0.5, 0.25]], "relaxed_in": "r²SCAN", "starting_structure": "a guess, made by putting other elements into a known structure and scaling its cell"}, "ground_state": {"method": "r²SCAN", "program": "dft", "energy_above_hull_meV_per_atom": 27, "magnetic_order": "none"}, "notes_on_the_results": {"notes": ["By Löwdin's projections, As's p orbital along the axis of Vzz holds 1.30 electrons, and the two across it 1.35 each on average. These counts move charge from anions to cations, so they compare only between sites with like neighbours, and to about 0.03 electron. In our tests an imbalance of under 0.2 electron followed the gradient poorly.", "At Y1, Y2, Si1 and Si2, a coarser mesh of k-points may change the gradient by up to a quarter, or by 0.04 × 10²¹ V/m² where it is small.", "Where the asymmetry is near 1, Vzz's sign and axis say little."]}, "run_times": {"this_property": ["r²SCAN single point with electric field gradients, 2 runs (14 atoms): 9 s (256 k-points) and 18 s (500 k-points) on 16 vCPUs (AMD EPYC).", "r²SCAN single point (14 atoms, 256 k-points): 15 s on 16 vCPUs (AMD EPYC).", "Together these used 11 vCPU-minutes."]}}